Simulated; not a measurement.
{"formula": "Ba3Ni2Zn4", "space_group": "C2/m", "property": "optical response and colour of a metal", "method": {"name": "r²SCAN", "program": "dft", "known_error": "In our tests on 21 metals, its reflectance near 633 nm missed the measured one by 4 percentage points in the median, but by 19 to 28 in copper, TiN and AuAl₂, and in an earlier test by 38 in VN."}, "notes": ["The spectrum is that of independent particles, without local fields or spin–orbit coupling. The free electrons' damping isn't calculated, but taken as 0.1 eV. The transitions between bands are smeared by 0.1 eV, and their lifetimes, which would smooth peaks and dips, are left out.", "A reflectance is a flat surface's at normal incidence, and the colour is that of its mirror reflection in daylight. They and ε are means over polarisations. The film is free-standing and has that mean ε, and the sunlight is AM1.5G. The sphere is far smaller than the wavelength, and a value for a range is a mean over photon energy.", "The lowest plasmon is taken as the first energy at which ε₁ rises through zero with an ε₂ under 2, or under 5 if that zero is sharp. The strongest peak of energy loss can lie far higher. Over 8 eV ε₁ often grazes zero, so the plasmon can be many eV wide, and another zero could have counted. Its energy hasn't been tested against measurement."], "structure": {"cell": {"a": 11.746, "b": 4.262, "c": 9.642, "beta": 109.96}, "sites": [["Ba", "2a", 0, 0, 0], ["Ba", "4i", 0.4018, 0, 0.3147], ["Ni", "4i", 0.3123, 0, 0.6953], ["Zn", "4i", 0.1759, 0, 0.4319], ["Zn", "4i", 0.2713, 0, 0.9292]], "relaxed_in": "r²SCAN", "starting_structure": "a calculated one from the Alexandria database"}, "values": {"unscreened_plasma_energy_of_free_electrons_eV": 3.08, "least_unscreened_plasma_energy_over_polarisations_eV": 2.2, "polarisation_of_plasmon_and_onset": "in the direction in which the crystal conducts best", "lowest_plasmon_eV": 9.59, "interband_onset_eV": null, "reflectance_percent": {"450 nm": 55, "550 nm": 57, "633 nm": 60, "650 nm": 60}, "permittivity_at_633_nm": {"ε1": -6.9, "ε2": 14}, "interband_ε2": {"0.5 eV": 67, "0.75 eV": 44, "1 eV": 29, "1.25 eV": 24, "1.5 eV": 20, "2 eV": 14, "3 eV": 7.2, "5 eV": 3.7}, "plasmonic_quality_−ε1/ε2_at_633_nm": 0.48, "colour_CIELAB": {"L*": 80, "a*": 1, "b*": 2, "C*": 3}, "sunlight_absorbed_by_an_opaque_piece_percent": 39, "daylight_through_a_10_nm_film_percent": 34, "width_of_hyperbolic_range_eV": 0.0, "absorption_of_a_small_sphere_in_water_um2_per_um3": {"400 to 700 nm": 25, "700 to 1350 nm": 6.0}, "mean_interband_ε2_from_800_to_2500_nm": 34}, "ground_state": {"method": "r²SCAN", "program": "dft", "energy_above_hull_meV_per_atom": 106, "magnetic_order": "none"}, "notes_on_the_results": {"notes": ["The free electrons' plasma energy is 3.08 eV (3.7 along b, 3.2 nearly perpendicular to the ab plane and 2.2 at 7° from a). The plasmon is given for light polarised in the direction in which the crystal conducts best. With the transitions between bands, the lowest plasmon lies at 9.59 eV, where that polarisation's ε₁ rises through zero and ε₂, with the free electrons' part, is 0.90.", "For light polarised in the direction in which the crystal conducts best, the ε₂ of the transitions between bands is already over 1 at 0.3 eV, the lowest energy that is looked at, so no onset is given. A clear window, in which it stays under 1 just above the plasmon, is looked for only where the plasmon lies under 5 eV.", "At 633 nm, by axis, ε is −11 + 15i at 12° from c, −8.5 + 13i along b and −1.1 + 15i at 31° from a. Depending on the polarisation, the reflectance runs from 50 to 67%, a contrast of 17 points.", "The absorption of a small sphere of it in water has no strong, clear peak between 0.5 and 5 eV, but rises to 105 μm² per μm³ by 5 eV. The sphere's plasmon needs ε₁ near −3.5 and a small ε₂.", "From 0.94 eV to 1.88 eV, ε₁ is negative for one polarisation and positive for another, and that is the widest of several such stretches. But to count as hyperbolic it has to be larger in size than ε₂ in both, and no such range is 0.05 eV wide. Within that stretch it comes nearest at 1.72 eV, where ε is −11 + 16i along b and 1.2 + 15i at 35° from a."]}, "run_times": {"this_property": ["r²SCAN single point with independent-particle optics (9 atoms, 288 k-points, 144-point k-mesh for the optics, 147 bands, k·p interpolation between the k-points): 3.5 min on 4 vCPUs (Intel Xeon)."]}}